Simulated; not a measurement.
{"formula": "RuP3", "space_group": "P-1", "property": "surface energy and band edges", "of": {"face": "(1 0 0)", "termination": "P, with 2 P at 0.11 Å beneath it as cut"}, "method": {"name": "r²SCAN on a slab, with HSE06 for the band edges that are marked so", "program": "dft", "known_error": "In our tests on ten faces, ionisation energies were on average 0.4 eV off in HSE06 and 0.8 in r²SCAN, and up to 1.1 and 1.7 too low (MgO), and seven faces' affinities 0.3 and 0.4 eV off on average, and up to 0.9 and 1.2; the surface energy is untested."}, "notes": ["The band edges given are the crystal's own.", "Broken P–P bonds may be left dangling, and a face that rebonds can have a far lower energy and other band edges.", "The surface stress is rough: in our test on one face of a metal, it went from 0.8 to 1.9 N/m with the mesh and the thickness.", "The cut breaks 8.9 Ru–P (2.36 to 2.40 Å), 2.2 P–P (2.21 Å) and 2.2 Ru–Ru (2.81 Å) bonds per nm², for the two new faces together.", "The slab is bare and stoichiometric. A learned potential (PET-OMat) chose its cut and starting positions, from which r²SCAN relaxed it, with its middle held. A reconstruction may have been missed.", "The remaining notes are on the crystal's structure and ground state.", "The gap in r²SCAN is typically 20 to 30% too narrow, by our tests."], "caution": "Some of these results are doubtful; see the notes after them.", "structure": {"cell": {"a": 5.895, "b": 5.953, "c": 8.118, "alpha": 68.66, "beta": 70.26, "gamma": 72.78}, "sites": [["Ru", "2i", 0.2232, 0.3664, 0.0437], ["Ru", "2i", 0.2726, 0.0699, 0.6278], ["P", "2i", 0.1604, 0.7815, 0.3424], ["P", "2i", 0.1774, 0.6619, 0.7658], ["P", "2i", 0.1825, 0.0519, 0.9409], ["P", "2i", 0.3068, 0.4713, 0.5521], ["P", "2i", 0.3297, 0.0814, 0.3195], ["P", "2i", 0.3476, 0.6832, 0.0855]], "relaxed_in": "r²SCAN", "starting_structure": "a calculated one from the Materials Project", "slab": {"atoms": 48, "thickness_A": 16.3, "surface_cell": {"a": 5.95, "b": 8.12, "gamma": 68.7}}}, "values": {"surface_energy_J_per_m2": 1.3, "ionisation_energy_eV": 5.24, "electron_affinity_eV": 4.06, "ionisation_energy_hse06_eV": 5.65, "electron_affinity_hse06_eV": 3.72, "work_function_eV": 5.03, "gap_at_face_eV": 0.0, "tensile_surface_stress_averaged_over_directions_N_per_m": 0.4, "outer_atoms_move_out_from_slab_middle_A": {"P": 0.09}}, "ground_state": {"method": "r²SCAN", "program": "dft", "energy_above_hull_meV_per_atom": 0, "magnetic_order": "none"}, "notes_on_the_results": {"notes": ["The face has states of its own at the Fermi level. Moments or a larger reconstruction could open a gap and lower the energy.", "The band edges in HSE06 rest on its gap for the crystal, of 1.93 eV. In our tests on eight semiconductors of Ru or Ir, HSE06's gaps were 0.3 eV wider than measured on average, and r²SCAN's were the nearer in six.", "HSE06 was run on a mesh that is coarse for a slab with no gap, so its band edges are less sure."]}, "run_times": {"this_property": ["The learned potential PET-OMat, first guess at the structure, which DFT may not use (16 atoms): 11 s on 4 vCPUs (AMD EPYC).", "The learned potential PET-OMat, screening and relaxations of candidate slabs, 3 runs (at most 128 atoms): from 77 s (1 face) to 9.9 min (15 faces) on 16 vCPUs (AMD EPYC), summing to 13 min.", "r²SCAN relaxation in a fixed cell, 8 runs (cell with vacuum): from 13 s (32 atoms, 6 k-points, 5 steps) to 1.7 min (48 atoms, 35 k-points, 7 steps) on 16 vCPUs (AMD EPYC), summing to 6.1 min.", "r²SCAN single point, 24 runs: from 9 s (32 atoms, 32 k-points) to 6.0 min (96 atoms, 50 k-points, cell with vacuum) on 16 vCPUs (AMD EPYC), summing to 29 min.", "r²SCAN single point, 3 runs: from 12 s (16 atoms, 4×4×4 k-mesh) to 21 s (32 atoms, 9 k-points, cell with vacuum) on 4 vCPUs (AMD EPYC), summing to 45 s.", "HSE06 single point with band energies (16 atoms, 75 k-points, bands at 5 k-points): 38 s on 16 vCPUs (AMD EPYC).", "r²SCAN single point with band energies, 2 runs (16 atoms, bands at 1 k-point): 10 s (36 k-points) and 15 s (75 k-points) on 4 vCPUs (AMD EPYC).", "r²SCAN single point with band energies (48 atoms, 25 k-points, bands at 38 k-points, cell with vacuum): 57 s on 16 vCPUs (AMD EPYC).", "HSE06 single point, 3 runs (32 atoms, cell with vacuum): from 6.5 min (9 k-points) to 20 min (12 k-points) on 16 vCPUs (AMD EPYC), summing to 37 min.", "Together these used 23 vCPU-hours.", "These runs were for 6 cuts of its faces together."]}}